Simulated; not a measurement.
{"formula": "NaPaN2", "space_group": "R-3m", "property": "refractive index and optical absorption", "method": {"name": "r²SCAN with spin–orbit coupling, by independent particles, with the shift that would give HSE06's gap without the coupling, and without excitons, local fields or phonons", "program": "dft", "known_error": "In our tests it missed 15 measured gaps of compounds of Tl, Pb or Bi by 0.4 eV on average, mostly too low, and eight refractive indices were 4% too high."}, "notes": ["Each transition is smeared by 0.1 eV, which limits how well an onset is placed.", "r²SCAN misplaces the f levels of Pa, so the transitions from or to them are unreliable.", "The remaining notes are on the crystal's structure and ground state.", "Few compounds of Pa have been made, so a missing competing phase is likelier than usual.", "The gap in r²SCAN is typically 20 to 30% too narrow, by our tests.", "With spin–orbit coupling a gap in r²SCAN is usually too narrow, so it needn't be nearer the real one than the gap without."], "values": {"refractive_index_at_long_wavelengths": 2.39, "electronic_permittivity": 5.73, "refractive_index_at_589_nm": 2.51, "refractive_index_at_589_nm_by_polarisation": {"across c": 2.65, "along c": 2.2}, "birefringence_at_long_wavelengths": 0.396, "birefringence_at_589_nm": 0.451, "abbe_number": 16, "onset_of_direct_absorption_at_1_per_μm_eV": 3.55, "onset_above_band_gap_eV": 0.36, "onset_of_direct_absorption_at_10_per_μm_eV": 3.84, "direct_absorption_at_589_nm_per_μm": 0, "efficiency_of_an_ideal_solar_cell_0.5_μm_thick_by_direct_absorption_percent": 1.1}, "structure": {"cell": {"a": 3.574, "c": 16.875}, "sites": [["Na", "3a", 0, 0, 0], ["Pa", "3b", 0, 0, 0.5], ["N", "6c", 0, 0, 0.228]], "relaxed_in": "r²SCAN", "starting_structure": "a calculated one from the Open Quantum Materials Database"}, "ground_state": {"method": "r²SCAN", "program": "dft", "energy_above_hull_meV_per_atom": 0, "magnetic_order": "none"}, "notes_on_the_results": {"notes": ["Every transition is moved up by 1.06 eV, which without the coupling would make the least direct gap 3.83 eV, as in HSE06. The coupling narrows r²SCAN's least direct gap by 0.47 eV, to 2.31 eV, which the shift makes 3.37 eV. It narrows r²SCAN's band gap by 0.32 eV, and the same change turns the 3.50 eV in HSE06 into 3.19 eV.", "The polarisations' onsets lie close together: their spread, from where one reaches 1 per μm to where all do, is 0.04 eV.", "Up to 10 eV, the mean ε₂, smoothed by 0.1 eV, has peaks of 7.7 at 5.3 eV and 7.9 at 7.0 eV.", "Sunlight (AM1.5G) offers 1.1 mA/cm² above the band gap of 3.19 eV, of which a film 500 nm thick on a mirror, with no reflection at its front, absorbs 0.4 by direct transitions. With only the radiative loss of a perfect absorber with that gap, a film's efficiency would be 1.1%.", "Without the coupling, by the same functional and shift, absorption would reach 1 per μm at 3.90 eV, which is 0.40 eV above its band gap of 3.50 eV; the index at 589 nm would be 2.51; the Abbe number would be 16.3; a film's efficiency would be 0.1%."]}, "run_times": {"this_property": ["r²SCAN single point (4 atoms, 196 k-points): 7 s on 4 vCPUs (Intel Xeon).", "HSE06 single point with band energies, 2 runs (4 atoms, 196 k-points): 18 s (bands at 1 k-point) and 36 s (bands at 5 k-points) on 16 vCPUs (Intel Xeon).", "r²SCAN+SOC single point with band energies (4 atoms, 196 k-points, with a search for the band edges over many further k-points): 10 s on 4 vCPUs (Intel Xeon).", "r²SCAN+SOC single point with independent-particle optics (4 atoms, 256 k-points, 55,296-point k-mesh for the optics, 52 empty bands): 8.6 min on 32 vCPUs (Intel Xeon).", "r²SCAN single point with independent-particle optics (4 atoms, 256 k-points, 55,296-point k-mesh for the optics, 42 bands): 42 s on 16 vCPUs (Intel Xeon).", "r²SCAN single point with independent-particle optics (4 atoms, 256 k-points, 42 bands, k·p interpolation between the k-points): 20 s on 4 vCPUs (Intel Xeon).", "Together these used 5.0 vCPU-hours."]}}